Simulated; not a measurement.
{"title": "The binding of Ir–H pairs in Cu", "host": {"structure": "face-centred cubic", "space_group": "Fm-3m (225)", "sites_in_the_supercell": 108, "its_shortest_side_Å": 10.7}, "method": "Plane-wave PAW DFT in VASP 6.6.1, at 0 K and with no zero-point energy, in one periodic supercell of the ideal crystal. The learned potential PET-MAD proposed starts, and r²SCAN relaxed them. PBEsol and RPBE are single points on those structures, scaled to each one's own volume, and might themselves prefer others. All three share r²SCAN's corrections for a denser k-mesh and for elastic images. Relaxations were at a fixed lattice, at 420 eV on a 2×2×2 shifted mesh. The pairs' began shaken, and any symmetry that they nearly ended with was then made exact. The guests' values are from final single points at 500 eV, on a 4×4×4 shifted mesh, with Gaussian smearing of 0.2 eV extrapolated to none. The denser mesh is 6×6×6 shifted, with r²SCAN's density held, so VASP warns of its stress and forces, which aren't used. The potential relaxed 33 placings of the pair, and r²SCAN 4 of those: the nearest few, and the potential's lowest. So a lower form, or a bound one further apart, can have been missed. Sites are compared without the correction for images, with a replaced atom going to the bulk. Alone, Ir was relaxed with spin. No lone moment over 0.15 μB lasted, and the pairs ran without spin. A run with spin began with a few cycles of PBEsol+U, which aren't meant to converge, so that its moments started full. No value has a U.", "definitions": "A binding energy is the total energy of the two lone guests' cells, less that of the pair's cell and the perfect one, so it's positive where they attract. It's corrected for each cell's elastic energy with its periodic images, by point dipoles in an anisotropic continuum, from r²SCAN's stresses and stiffness in all three methods. Each guest is on the site that r²SCAN found lowest for it alone, of those listed as tried, and may shift in a pair. Only the lowest place of each sort is given, and another, such as a second kind of void, can lie within 0.03 eV. The host lacks only the atoms that the guests replace. No further vacancy, antisite or third guest takes part, and nothing precipitates, though any of those may lie far lower. Spins are collinear, with no spin–orbit coupling. A relaxation volume is that by which the free crystal would swell, and a moment is that in the atom's own sphere. A guest's neighbours are the host's atoms up to 0.35 Å beyond its nearest. A lone guest's offset of under 0.1 Å from its site may only be left from a shaken start.", "lab_check": "Pairs of a substitutional and an interstitial guest missed our mark against measurements. For O with Ti, V and Ta in Nb, r²SCAN binds too weakly by 0.19, 0.14 and 0.24 eV (27, 25 and 80%), so its mean error is 37% of their mean binding, where the mark was 30%. The signs and the order are right. Those measurements (Lauf and Altstetter, Acta Metall. 27, 1979) rest on a model of trapping in alloys of a few per cent. No other host, and no interstitial but O, was checked.", "known_errors": "The cell's size is probably the largest error. Going from 108 to 256 atoms moved r²SCAN's binding energy of the closest pair by 0.004 eV (2%) for Al–Al in Cu and 0.005 (10%) for Cu–Cu in Al, but by 0.08 (48%) for Ti–O in Al, whose greatest fell by 0.06 (60%). So one of under about 0.1 eV may be the cell's, even where the methods agree. Relaxing at the coarser settings can leave 0.02 eV, which is 20% of a weak binding of 0.1 eV. In five cases, denser meshes moved r²SCAN's by up to 0.024 eV (at most 14% of a case's largest), and the other two methods', with the shared correction, by up to 0.04 (at most 42%). In two, a higher cutoff with harder datasets moved them by up to 0.008 eV (5%). Those tests moved a lone guest's relaxation volume by up to 1.3 Å³ (20%). A harder search with the same potential, from another seed, found no lower pair in 6 of 6 cases. All these tests were in Al or Cu, but for one of the self-consistent mesh in Mo. Halving the smearing moves a binding energy by 0.005 eV on average (5% of a weak one), and by up to 0.025. No second code has repeated these values.", "host's_volume_per_atom_Å³": {"r²SCAN": 11.39, "PBEsol": 11.31, "RPBE": 12.41}, "lone_guests_in_r²SCAN": {"Ir": {"site": "in place of Cu", "neighbours_Å": "12 Cu at 2.56", "off_its_site_Å": 0.0, "Bader_charge": -0.69, "moment_μB": 0.0, "relaxation_volume_Å³": 4.3, "principal_elastic_dipoles_eV": [4.3, 4.3, 4.3]}, "H": {"site": "between the sites", "other_sites_tried_eV_above_it": {"off-centre in a vacancy of Cu": 0.87}, "neighbours_Å": "6 Cu at 1.83", "Bader_charge": -0.28, "relaxation_volume_Å³": 2.7, "principal_elastic_dipoles_eV": [2.7, 2.7, 2.7]}}, "pairs": [{"distance_Å": 1.69, "binding_energy_eV": {"r²SCAN": -0.082, "PBEsol": -0.139, "RPBE": 0.005}, "of_which_the_corrections_eV": {"for_images": 0.011, "to_the_densest_mesh": 0.008}, "r²SCAN": {"shared_neighbours": 3, "change_in_relaxation_volume_Å³": 1.6, "host's_largest_move_Å": 0.15, "Ir": {"neighbours_Å": "3 Cu at 2.54, 6 Cu at 2.57, 3 Cu at 2.70", "off_its_site_Å": 0.06, "Bader_charge": -0.57}, "H": {"neighbours_Å": "3 Cu at 1.67", "Bader_charge": -0.22}}}, {"distance_Å": 1.74, "binding_energy_eV": {"r²SCAN": 0.14, "PBEsol": 0.133, "RPBE": 0.196}, "of_which_the_corrections_eV": {"for_images": 0.007, "to_the_densest_mesh": 0.014}, "r²SCAN": {"shared_neighbours": 4, "change_in_relaxation_volume_Å³": 0.4, "host's_largest_move_Å": 0.09, "Ir": {"neighbours_Å": "4 Cu at 2.55, 4 Cu at 2.57, 4 Cu at 2.63", "off_its_site_Å": 0.03, "Bader_charge": -0.63}, "H": {"neighbours_Å": "4 Cu at 1.88, 1 Cu at 1.91", "Bader_charge": -0.2}}}, {"distance_Å": 3.2, "binding_energy_eV": {"r²SCAN": -0.063, "PBEsol": -0.062, "RPBE": -0.051}, "of_which_the_corrections_eV": {"for_images": 0.005, "to_the_densest_mesh": -0.001}, "r²SCAN": {"shared_neighbours": 3, "change_in_relaxation_volume_Å³": -0.1, "host's_largest_move_Å": 0.05, "Ir": {"neighbours_Å": "3 Cu at 2.55, 6 Cu at 2.56, 3 Cu at 2.59", "off_its_site_Å": 0.04, "Bader_charge": -0.69}, "H": {"neighbours_Å": "3 Cu at 1.79, 3 Cu at 1.87", "Bader_charge": -0.27}}}, {"distance_Å": 4.0, "binding_energy_eV": {"r²SCAN": 0.027, "PBEsol": 0.024, "RPBE": 0.037}, "of_which_the_corrections_eV": {"for_images": 0.004, "to_the_densest_mesh": 0.002}, "r²SCAN": {"shared_neighbours": 1, "change_in_relaxation_volume_Å³": -0.1, "host's_largest_move_Å": 0.05, "Ir": {"neighbours_Å": "1 Cu at 2.55, 7 Cu at 2.56, 4 Cu at 2.57", "off_its_site_Å": 0.01, "Bader_charge": -0.69}, "H": {"neighbours_Å": "1 Cu at 1.80, 5 Cu at 1.83", "Bader_charge": -0.28}}}], "greatest_binding_energy_of_these_eV": {"r²SCAN": 0.14, "PBEsol": 0.133, "RPBE": 0.196}, "the_methods'_agreement": {"r²SCAN's_lowest_form_within_0.15_Å_of_the_closest": "attracts in r²SCAN, PBEsol and RPBE", "each_method's_lowest_form": "attracts in r²SCAN, PBEsol and RPBE", "methods_that_prefer_another_form_than_r²SCAN's_by_over_0.02_eV": "none"}, "pairing_constant": {"about": "The number of pairs over the product of the lone guests' numbers, all three counted per host atom, in a dilute solution at equilibrium. It's summed over the listed forms that bind, each by its number of orientations, and has no vibrational or magnetic entropy, so it's good only to an order of magnitude at best. It's less sure where a lone guest rattles on its site, as F does in Cu, whose 24 orientations could as well count as one. The guests may not move fast enough to reach it.", "log10_at_100_°C": {"r²SCAN": 2.7, "PBEsol": 2.6, "RPBE": 3.4}, "log10_at_400_°C": {"r²SCAN": 2.0, "PBEsol": 2.0, "RPBE": 2.4}}, "atoms_near_r²SCAN's_lowest_pair_Å": "Ir 0.00 0.00 0.00; H 0.00 0.00 1.74; Cu 1.87 0.00 1.85; Cu -1.87 0.00 1.85; Cu 0.00 1.87 1.85; Cu 0.00 -1.87 1.85; Cu 0.00 0.00 3.65; Cu 1.82 0.00 -1.79; Cu -1.82 0.00 -1.79; Cu 0.00 1.82 -1.79; Cu 0.00 -1.82 -1.79; Cu 1.82 1.82 0.03; Cu -1.82 1.82 0.03; Cu 1.82 -1.82 0.03; Cu -1.82 -1.82 0.03; Cu 1.80 1.80 3.62; Cu -1.80 1.80 3.62; Cu 1.80 -1.80 3.62; Cu -1.80 -1.80 3.62", "run_times": ["a reference's energy against its size, by r²SCAN in VASP (1 atoms): 138 s on 32 vCPUs (AMD EPYC).", "a reference's energy against its size, by PBEsol in VASP (1 atoms): 50 s on 32 vCPUs (AMD EPYC).", "a reference's energy against its size, by RPBE in VASP (1 atoms): 55 s on 32 vCPUs (AMD EPYC).", "a relaxation by r²SCAN at the quick settings, in VASP, 11 runs (108 to 109 atoms): 539 to 3,337 s each on 32 vCPUs (AMD EPYC, Intel Xeon).", "the strained host, for its stiffness, by r²SCAN in VASP, 6 runs (1 atoms): 391 to 592 s each on 32 vCPUs (AMD EPYC).", "tests of the perfect cell for a distortion and a moment, by r²SCAN in VASP (108 atoms): 4,659 s on 32 vCPUs (AMD EPYC).", "a single point by r²SCAN at the final settings, and on a denser mesh with its density held, in VASP, 8 runs (108 to 109 atoms): 1,331 to 10,195 s each on 32 vCPUs (AMD EPYC, Intel Xeon).", "a search with the learned potential PET-MAD, 6 runs: 44 to 116 s each on 8 vCPUs (AMD EPYC, Intel Xeon).", "a single point by PBEsol at the final settings, in VASP, 7 runs (108 to 109 atoms): 366 to 2,077 s each on 32 vCPUs (AMD EPYC, Intel Xeon).", "a single point by RPBE at the final settings, in VASP, 7 runs (108 to 109 atoms): 449 to 1,480 s each on 32 vCPUs (AMD EPYC, Intel Xeon)."]}